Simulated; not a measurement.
{"formula": "Ag2ZnSnTe4", "space_group": "I-4", "property": "Bader charges", "method": {"name": "r²SCAN+rVV10, with Bader's analysis of the density", "program": "our DFT code", "known_error": "In our tests on over 100 crystals, our DFT code's and VASP's mean charges of an element differed by 0.01 e in the median, and by about 0.3 e at most, in perchlorates, where our DFT code's match a calculation with all the electrons."}, "notes": ["A Bader charge is not an oxidation state: in a salt it's usually smaller, and in an alloy it also counts how the atoms share the space.", "Our own script averages the atoms' charges, and gives any maximum of the density on a bond between two like atoms of a non-metal or metalloid to those atoms.", "The values leave out spin–orbit coupling.", "The remaining notes are on the crystal's structure and ground state.", "The ground state's two gaps alone don't show whether spin–orbit coupling has inverted the bands.", "r²SCAN+rVV10 puts Cu's and Ag's filled d levels too high, so such a compound's gap is typically 0.6 to 1.1 eV too narrow, and can close.", "With spin–orbit coupling a gap in r²SCAN+rVV10 is usually too narrow, unless the bands are inverted, so it needn't be nearer the real one than the gap without."], "structure": {"cell": {"a": 6.39, "c": 12.375}, "sites": [["Ag", "2a", 0, 0, 0], ["Ag", "2c", 0, 0.5, 0.25], ["Zn", "2b", 0, 0, 0.5], ["Sn", "2d", 0, 0.5, 0.75], ["Te", "8g", 0.241, 0.2419, 0.3806]], "relaxed_in": "r²SCAN+rVV10", "starting_structure": "a calculated one, made by putting other elements into a structure from the Materials Project or the Crystallography Open Database and relaxing it with the learned potential PET-OMat"}, "values": {"mean_charges_e": {"Ag": 0.14, "Zn": 0.58, "Sn": 0.81, "Te": -0.42}, "mean_basin_volumes_Å3": {"Ag": 25.2, "Zn": 17.1, "Sn": 26.3, "Te": 39.7}}, "ground_state": {"method": "r²SCAN+rVV10", "program": "our DFT code", "energy_above_hull_meV_per_atom": 18, "magnetic_order": "none"}, "run_times": {"this_property": ["Our DFT code, r²SCAN+rVV10 single point with Bader charges (8 atoms, 144 k-points): 25 s on 4 vCPUs (AMD EPYC)."]}}